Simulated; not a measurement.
{"formula": "LiZn4As3", "space_group": "R-3m", "property": "relaxed structure and formation energy", "method": {"name": "r²SCAN", "program": "dft", "known_error": "On compounds other than oxides and halides in our tests, it missed measured formation enthalpies by 0.06 eV per atom and volumes by 1.6% on average. Its competing phases and elements may have used any of our builds. Put on one zero, their energies agreed within 0.13 meV per atom in nine of ten, but about one magnetic run in fifty ended in another state."}, "notes": ["A learned potential took the relaxation's first steps, and DFT finished it. No distortion of lower symmetry was looked for, except any that an order of spins or orbitals brings, so the crystal may be unstable against one.", "The hull is built from a list of measured and predicted phases of these elements, in the same method. Most of those were relaxed by a learned potential and then loosely by DFT, which in a few left the potential's cell as it was.", "A label such as Zn1 counts that element's sites, in the structure's order.", "The formation energy is relative to bcc Li, hcp Zn and black As (not its usual form)."], "caution": "Some of these results are doubtful; see the notes after them.", "values": {"formation_energy_eV_per_atom": -0.344, "energy_above_hull_meV_per_atom": 29, "cohesive_energy_eV_per_atom": 2.35, "band_gap_eV": 0.35, "gap_is_direct": false, "least_direct_gap_eV": 0.61, "density_g_per_cm3": 5.38, "volume_Å3_per_atom": 19.03, "magnetic_order": "none", "dimensions_of_bonding": 3, "is_polar": false, "nearest_neighbours_Å": {"Zn–As": 2.43, "Li–As": 2.9}, "neighbours": {"Li": "6 As at 2.90 Å [LiAs₆ octahedron]", "Zn1": "4 As (1 at 2.45 and 3 at 2.61 Å) and 3 Zn at 3.06 Å [ZnAs₄ tetrahedron, angles 104 to 114°]", "Zn2": "4 As (3 at 2.43 and 1 at 3.01 Å) and 3 Zn at 3.06 Å [ZnAs₄ tetrahedron, uneven bonds, angles 102 to 116°]", "As1": "8 Zn (6 at 2.61 and 2 at 3.01 Å)", "As2": "4 Zn (3 at 2.43 and 1 at 2.45 Å) and 3 Li at 2.90 Å"}, "shortest_distances_of_other_pairs_Å": {"Li–Zn": 3.23}, "lowest_mixture_of_other_formulas": [{"formula": "Zn3As2", "space_group": "I4_1/acd", "share_of_atoms": 0.625, "formation_energy_eV_per_atom": -0.221, "structure_is_from": "the Materials Project"}, {"formula": "LiZnAs", "space_group": "F-43m", "share_of_atoms": 0.375, "formation_energy_eV_per_atom": -0.626, "structure_is_from": "the Materials Project"}], "energy_above_that_mixture_meV_per_atom": 29}, "structure": {"cell": {"a": 4.112, "c": 31.199}, "sites": [["Li", "3a", 0, 0, 0], ["Zn", "6c", 0, 0, 0.2012], ["Zn", "6c", 0, 0, 0.4036], ["As", "3b", 0, 0, 0.5], ["As", "6c", 0, 0, 0.2797]], "relaxed_in": "r²SCAN", "before_relaxation": {"source": "a calculated one, made by putting other elements into a structure from the Materials Project or the Crystallography Open Database and relaxing it with the learned potential PET-OMat", "space_group": "R-3m", "cell": {"a": 4.175, "c": 31.143}, "sites": [["Li", "3a", 0, 0, 0], ["Zn", "6c", 0, 0, 0.2013], ["Zn", "6c", 0, 0, 0.4029], ["As", "3b", 0, 0, 0.5], ["As", "6c", 0, 0, 0.281]]}}, "notes_on_the_results": {"notes": ["With a gap as narrow as this crystal's, r²SCAN can put the wrong valley lowest, as it does in Ge.", "Through its 6 As, Li shares edges with 6 Li and 6 Zn, and corners with 12 Zn. Through its 4 As, Zn1 shares edges with 6 Zn, and corners with 3 Li and 12 Zn (Zn–As–Zn 104 to 180°). Through its 4 As, Zn2 shares edges with 3 Li and 3 Zn, and corners with 3 Li and 10 Zn (Zn–As–Zn 114 to 180°).", "Learned potentials relaxed some other structures of this formula and put them higher, and DFT didn't calculate them. The nearest is in space group P4/mmm, and is estimated to lie about 105 meV per atom higher.", "The relaxed crystal is itself among the listed phases, one built by analogy with a form of NaZn₄As₃.", "No moments survive from a start with parallel spins.", "The band gap is indirect, from Γ to the zone-boundary point k = (0.5, 0, 0.5). The least direct gap lies at Γ. Here k is in the reciprocal axes of the conventional cell.", "In r²SCAN, a gap as narrow as this crystal's is often half the real one, or less."]}, "run_times": {"relaxation_and_ground_state": ["The learned potential PET-MAD, first guess at the structure, which DFT may not use (8 atoms): 10 s on 4 vCPUs (Intel Xeon).", "r²SCAN single point, 3 runs (8 atoms): from 8 s (338 k-points) to 11 s (392 k-points) on 4 vCPUs, summing to 28 s.", "r²SCAN relaxation (8 atoms, 121 k-points, 5 steps): 13 s on 4 vCPUs (Intel Xeon Platinum 8488C).", "r²SCAN single point with band energies, 2 runs (8 atoms, 169 k-points): 7 s (bands at 8 k-points) and 9 s (bands at 89 k-points) on 4 vCPUs (Intel Xeon 6975P-C).", "Together these used 4.5 vCPU-minutes."]}}